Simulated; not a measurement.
{"formula": "BaMgF4", "space_group": "Cmc2_1", "property": "point defect", "of": {"defect": "S on F's site", "site": ["F", "4a", 0, 0.079, 0.5453]}, "method": {"name": "HSE06 supercell at one k-point, with the atoms held where r²SCAN left them after a search in PBEsol, and corrected for its size", "program": "VASP 6.6.1, with our DFT code for the band gap and the permittivities, and pydefect 0.10.1 for the correction", "known_error": "Only two deep acceptors' levels were checked, which were 0.06 and 0.13 eV deeper than measured."}, "notes": ["The remaining notes are on the crystal's structure and ground state.", "The gap of a halide in r²SCAN is typically 25 to 35% too narrow, by our tests."], "caution": "Some of these results are doubtful; see the notes after them.", "values": {"host_band_gap_eV": 9.31, "stable_charges": [3, 1, 0, -1], "further_charges_may_be_stable": true, "transition_levels": [{"charges": "+3/+1", "above_valence_band_eV": 2.82, "below_conduction_band_eV": 6.49}, {"charges": "+1/0", "above_valence_band_eV": 3.22, "below_conduction_band_eV": 6.1}, {"charges": "0/-1", "above_valence_band_eV": 4.49, "below_conduction_band_eV": 4.82}]}, "structure": {"cell": {"a": 4.124, "b": 14.477, "c": 5.819}, "sites": [["Ba", "4a", 0, 0.148, 0], ["Mg", "4a", 0, 0.4141, 0.0366], ["F", "4a", 0, 0.079, 0.5453], ["F", "4a", 0, 0.3039, 0.2337], ["F", "4a", 0, 0.333, 0.772], ["F", "4a", 0, 0.4753, 0.3462]], "relaxed_in": "r²SCAN", "starting_structure": "a measured one from the Crystallography Open Database"}, "ground_state": {"method": "r²SCAN", "program": "our DFT code", "energy_above_hull_meV_per_atom": 4, "magnetic_order": "none"}, "notes_on_the_results": {"notes": ["Charges from +3 to −1 were calculated, in a supercell of 48 atoms whose images lie 9.5 Å apart. There, at one mean-value k-point, away from Γ, VASP relaxed 18 defect structures with PBEsol, and then, with r²SCAN, the best at each charge that the defect held. A relaxation stops, often at its first step in the second functional, once it is predicted to gain under 4 meV more in the first or 8 meV in the second, and that gain is counted. One that runs out of steps may have up to 50 meV left. The size correction (after Kumagai and Oba) uses a static permittivity of 8.0 to 15.4 by axis. Of three sites it is on the one that is lowest at a charge of −1, by 0.39 and 1.12 eV in PBEsol. Its other charges were started only there, and on another site its levels may differ. Of the four sites that F has, only three were calculated.", "VASP then ran HSE06 on five of the defect's structures and on the perfect cell, with the atoms held. Those are the states that were stable in r²SCAN or might become so, and the hybrid hasn't tested any other charge. The valence-band top is the perfect cell's highest level, moved by r²SCAN's step from its k-point to the true top, and the gap of 9.3 eV is HSE06's by our DFT code.", "As the Fermi level rises through the gap, the defect's charge goes from +3 to +1, then 0, then −1. (+3/+1) lies 2.82 eV above the valence-band top and 6.49 eV below the conduction-band bottom. It takes more than one electron at once, but there the charge +2 lies 0.00 eV higher, so near that a negative U isn't shown. (+1/0) lies 3.22 eV above the valence-band top and 6.10 eV below the conduction-band bottom. (0/−1) lies 4.49 eV above the valence-band top and 4.82 eV below the conduction-band bottom.", "Counting from the valence-band top, the study from r²SCAN's energies, in the same gap, has (+3/+2) at 2.51 eV; (+2/+1) at 2.85 eV; (+1/0) at 3.05 eV; (0/−1) at 4.54 eV.", "At a charge of −1, it has 2 Mg at 2.37 Å and 3 Ba at 3.03 to 3.11 Å, where F had 2 Mg at 2.07 Å and 1 Ba at 2.83 Å, and lies 0.4 Å off the site. At a charge of 0, with one unpaired electron and 85% of the atoms' spin on one S, it has 2 Mg at 2.44 Å, 4 F at 2.92 to 2.97 Å and 3 Ba at 3.09 to 3.31 Å, where F had 2 Mg at 2.07 Å, 4 F at 2.81 Å and 2 Ba at 2.83 to 3.33 Å, and lies 0.5 Å off the site. At a charge of +1, it has 2 F at 1.95 to 2.14 Å, where F had 2 Mg at 2.07 Å and 1 Ba at 2.83 Å (of which 1 Ba is now 3.81 Å away and 2 Mg are now 2.56 to 2.59 Å away), and lies 0.9 Å off the site, and one F atom has moved 0.7 Å towards the defect's site. At a charge of +3, it has 3 F at 1.64 to 1.87 Å, where F had 2 Mg at 2.07 Å and 1 Ba at 2.83 Å (of which 1 Ba is now 3.10 Å away and 2 Mg are now 3.09 Å away), and lies 1.7 Å off the site.", "At a charge of +3, HSE06 leaves a force of 0.8 eV/Å, net of any in the perfect cell, on an atom, so that state might gain up to some tenths of an eV by relaxing.", "No charge more positive than +3 was calculated, though it may reach one, so a level may be missing. Only the nearest neighbours are listed, so longer bonds may be left out.", "HSE06 often makes so wide a gap too narrow, by a few tenths of an eV or, in the widest, by over 2 eV, so levels may lie further from one edge or both than is given, and one just inside the true gap may be missed."]}, "run_times": {"this_property": ["Our DFT code, r²SCAN single point (12 atoms, 48 k-points): 9 s on 4 vCPUs (AMD EPYC).", "Our DFT code, HSE06 single point with band energies (12 atoms, 36 k-points, bands at 3 k-points): 46 s on 16 vCPUs (AMD EPYC).", "Our DFT code, r²SCAN single point with band energies (12 atoms, 135 k-points, bands at 4 k-points): 18 s on 4 vCPUs (AMD EPYC).", "Our DFT code, r²SCAN DFPT Γ-point phonons, permittivity and Born charges with their ground state (12 atoms, 48 k-points, further k-points of its own for the field's response): 18 s on 16 vCPUs (AMD EPYC).", "pydefect, finite-size charge corrections, 23 runs: 2 to 3 s each on 4 vCPUs, summing to 59 s.", "Its runs, timed or not, include those on the perfect crystal, and the semilocal search for the defect's structures."]}}